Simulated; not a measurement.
{"formula": "SrNiPd2In4", "space_group": "R-3m", "property": "relaxed structure and formation energy", "method": {"name": "r²SCAN", "program": "dft", "known_error": "On alloys and other crystals with few anions or none in our tests, it missed measured formation enthalpies by 0.05 eV per atom and volumes by 1.5% on average. Its competing phases and elements may have used any of our builds. Put on one zero, their energies agreed within 0.13 meV per atom in nine of ten, but about one magnetic run in fifty ended in another state."}, "notes": ["A learned potential took the relaxation's first steps, and DFT finished it. No distortion of lower symmetry was looked for, except any that an order of spins or orbitals brings, so the crystal may be unstable against one.", "The hull is built from a list of measured and predicted phases of these elements, in the same method. Most of those were relaxed by a learned potential and then loosely by DFT, which in a few left the potential's cell as it was.", "In our tests the cohesive energies of 22 transition metals missed by 0.4 eV per atom on average, and a compound carries its elements' errors in proportion.", "The states at the Fermi level are averaged over about 0.1 eV.", "A label such as In1 counts that element's sites, in the structure's order.", "Our list of phases has no other structure of this formula, so none was compared."], "values": {"formation_energy_eV_per_atom": -0.469, "energy_above_hull_meV_per_atom": 82, "cohesive_energy_eV_per_atom": 3.5, "band_gap_eV": 0.0, "states_at_fermi_level_per_eV_per_atom": 0.37, "unenhanced_sommerfeld_coefficient_mJ_per_K2_per_mol_of_atoms": 0.87, "density_g_per_cm3": 7.81, "volume_Å3_per_atom": 21.76, "magnetic_order": "none", "dimensions_of_bonding": 3, "is_polar": false, "nearest_neighbours_Å": {"Ni–In": 2.75, "Pd–In": 2.75, "Sr–In": 3.4}, "neighbours": {"Sr": "6 In at 3.40 Å [octahedron, angles 83 to 97°]", "Ni": "8 In (2 at 2.75 and 6 at 2.76 Å) and 6 Pd at 3.21 Å", "Pd": "7 In (3 at 2.75, 3 at 2.78 and 1 at 2.79 Å) and 3 Ni at 3.21 Å", "In1": "3 Ni at 2.76 Å, 4 Pd (3 at 2.78 and 1 at 2.79 Å) and 6 In (3 at 3.18 and 3 at 3.19 Å)", "In2": "3 Pd at 2.75 Å, 1 Ni at 2.75 Å, 3 In at 3.19 Å and 3 Sr at 3.40 Å"}, "lowest_mixture_of_other_formulas": [{"formula": "SrPdIn2", "space_group": "Cmcm", "share_of_atoms": 0.417, "formation_energy_eV_per_atom": -0.697, "structure_is_from": "the Materials Project"}, {"formula": "NiIn", "space_group": "P6/mmm", "share_of_atoms": 0.25, "formation_energy_eV_per_atom": -0.222, "structure_is_from": "the Materials Project"}, {"formula": "Pd2In3", "space_group": "P-3m1", "share_of_atoms": 0.208, "formation_energy_eV_per_atom": -0.556, "structure_is_from": "the Materials Project"}, {"formula": "SrPd3In2", "space_group": "P6mm", "share_of_atoms": 0.125, "formation_energy_eV_per_atom": -0.719, "structure_is_from": "our own calculations"}], "energy_above_that_mixture_meV_per_atom": 82}, "structure": {"cell": {"a": 4.508, "c": 29.676}, "sites": [["Sr", "3a", 0, 0, 0], ["Ni", "3b", 0, 0, 0.5], ["Pd", "6c", 0, 0, 0.2299], ["In", "6c", 0, 0, 0.1359], ["In", "6c", 0, 0, 0.4072]], "relaxed_in": "r²SCAN", "before_relaxation": {"source": "a calculated one from the Alexandria database", "space_group": "R-3m", "cell": {"a": 4.566, "c": 29.621}, "sites": [["Sr", "3a", 0, 0, 0], ["Ni", "3b", 0, 0, 0.5], ["Pd", "6c", 0, 0, 0.2316], ["In", "6c", 0, 0, 0.1359], ["In", "6c", 0, 0, 0.4059]]}}, "notes_on_the_results": {"notes": ["The formation energy is relative to fcc Sr (ferromagnetic in r²SCAN, unlike the real metal; the moments lower that metal by about 8 meV per Sr atom), ferromagnetic fcc Ni, fcc Pd (ferromagnetic in r²SCAN, unlike the real metal; the moments lower that metal by about 10 meV per Pd atom) and tetragonal In.", "No lower state came from starting with parallel or opposed spins."]}, "run_times": {"relaxation_and_ground_state": ["The learned potential PET-OMat, first guess at the structure, which DFT may not use (8 atoms): 14 s on 4 vCPUs (AMD EPYC).", "r²SCAN single point, 7 runs (8 atoms): from 6 s (50 k-points, spin-polarised) to 17 s (578 k-points) on 4 vCPUs, summing to 75 s.", "r²SCAN single point, 3 runs (16 atoms, spin-polarised, light settings): from 11 s (121 k-points) to 22 s (128 k-points) on 16 vCPUs (AMD EPYC), summing to 53 s.", "r²SCAN relaxation (8 atoms, 256 k-points, 5 steps): 6 s on 16 vCPUs (AMD EPYC).", "r²SCAN single point with band energies (8 atoms, 338 k-points, bands at 156 k-points): 9 s on 16 vCPUs (AMD EPYC).", "Together these used 24 vCPU-minutes."]}}